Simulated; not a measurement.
{"formula": "La2SnS5", "space_group": "Pbam", "property": "lattice thermal conductivity", "of": {"temperature_K": 600}, "method": {"name": "the phonons' Boltzmann equation with three-phonon, four-phonon and isotope scattering, and wave-like tunnelling between branches, on forces from r²SCAN", "program": "The DFT code, phono3py 4.13 and FourPhonon 1.3, with our own scripts for the force constants", "known_error": "In our test of r²SCAN near 300 K on 7 crystals with such strongly damped phonons, it was typically a factor of 1.4 from the measured value, and mostly too low."}, "notes": ["The crystal is taken as perfectly ordered, and any mixing of its elements on one kind of site, as in a solid solution, would usually lower the conductivity, and greatly if their masses differ widely.", "The conductivity is a mean over directions, for the perfect lattice as it is at 0 K, whether or not that survives to this temperature.", "The force constants were fitted to the forces in 86 randomly displaced supercells, without the long-range forces of Born charges, for which the crystal's gap in r²SCAN is too narrow.", "The strongest bonds set the cubic forces' share, which says little of a loosely held atom.", "The carriers' medians are weighted by the heat that each mode carries, and that of the free path needn't be the product of the other two. These medians follow whichever modes still carry the heat, so more scattering can raise them.", "The carriers' speed along a direction is only its part that way, and the figures that name no direction are of the mean.", "Branches are counted from the lowest at each wavevector.", "The phonons' mesh has 455 wavevectors, and a listed mode's share of the heat is that of all its equivalent wavevectors together. The modes nearest Γ also stand for the longer waves that the mesh misses, so their shares, and those of the lowest frequencies, depend on the mesh. The four-phonon rates are sampled at random, so the lifetime and share of a mode that is scattered mostly that way can be far off.", "Tunnelling between branches is in the conductivity, and is left out of the shares of the heat and of the medians.", "The grains' walls are taken to scatter every phonon. The values by axis within one grain have the bulk crystal's tunnelling.", "Wavevectors q are in the reciprocal axes of the conventional cell.", "The values leave out spin–orbit coupling."], "caution": "Some of these results are doubtful; see the notes after them.", "values": {"conductivity_W_per_m_K": 1.2, "conductivity_by_axis_W_per_m_K": {"a": 0.81, "b": 0.96, "c": 1.7}, "isotopically_pure_conductivity_W_per_m_K": 1.2, "conductivity_in_100_nm_grains_W_per_m_K": 1.0, "conductivity_by_axis_within_one_100_nm_grain_W_per_m_K": {"a": 0.74, "b": 0.86, "c": 1.5}, "frequency_below_which_heat_is_carried_in_100_nm_grains_cm-1": {"50%": 68, "90%": 168}, "percent_of_heat_by_the_lowest_three_branches_in_100_nm_grains": 42, "lattice_thermal_diffusivity_mm2_per_s": 0.65, "isochoric_heat_capacity_MJ_per_m3_K": 1.78, "heat_carriers": {"median_free_path_nm": 6.0, "median_speed_km_per_s": 2.3, "median_lifetime_ps": 2.3, "percent_of_heat_capacity_that_carries_half_the_heat": 1.5}, "heat_carriers_along_the_best_direction": {"median_speed_km_per_s": 2.0, "median_lifetime_ps": 2.1, "percent_of_heat_capacity_that_carries_half_the_heat": 1.2}, "heat_carriers_along_the_worst_direction": {"median_speed_km_per_s": 1.4, "median_lifetime_ps": 2.6, "percent_of_heat_capacity_that_carries_half_the_heat": 0.69}, "frequency_below_which_heat_is_carried_cm-1": {"50%": 60, "90%": 159}, "percent_of_heat_by_frequency_cm-1": {"0 to 25": 15, "25 to 50": 26, "50 to 75": 21, "75 to 100": 14, "100 to 125": 10, "125 to 150": 4, "150 to 175": 2, "175 to 200": 1, "200 to 225": 2, "225 to 250": 2, "over 250": 4}, "percent_of_heat_by_branch": {"1": 15, "2": 18, "3": 15, "4": 7, "5": 5, "6": 3, "7 to 48": 38}, "modes_that_carry_the_most_heat": [{"branch": 3, "at": "q = (0, 0, 1/13)", "equivalent_wavevectors": 2, "frequency_cm-1": 34, "speed_km_per_s": 5.2, "lifetime_ps": 14, "percent_of_heat": 4.1}, {"branch": 2, "at": "q = (0, 1/5, 0)", "equivalent_wavevectors": 2, "frequency_cm-1": 19, "speed_km_per_s": 3.2, "lifetime_ps": 26, "percent_of_heat": 2.6}, {"branch": 4, "at": "q = (1/7, 1/5, 1/13)", "equivalent_wavevectors": 8, "frequency_cm-1": 54, "speed_km_per_s": 4.4, "lifetime_ps": 3.9, "percent_of_heat": 2.4}, {"branch": 2, "at": "q = (0, 0, 1/13)", "equivalent_wavevectors": 2, "frequency_cm-1": 20, "speed_km_per_s": 3.1, "lifetime_ps": 23, "percent_of_heat": 2.4}, {"branch": 3, "at": "q = (1/7, 0, 0)", "equivalent_wavevectors": 2, "frequency_cm-1": 26, "speed_km_per_s": 4.3, "lifetime_ps": 13, "percent_of_heat": 2.4}, {"branch": 2, "at": "q = (1/7, 1/5, 0)", "equivalent_wavevectors": 4, "frequency_cm-1": 26, "speed_km_per_s": 3.0, "lifetime_ps": 11, "percent_of_heat": 1.7}, {"branch": 1, "at": "q = (1/7, 1/5, 1/13)", "equivalent_wavevectors": 8, "frequency_cm-1": 24, "speed_km_per_s": 2.3, "lifetime_ps": 8.9, "percent_of_heat": 1.5}, {"branch": 1, "at": "q = (1/7, 0, 1/13)", "equivalent_wavevectors": 4, "frequency_cm-1": 20, "speed_km_per_s": 2.4, "lifetime_ps": 14, "percent_of_heat": 1.4}], "heat_capacity_weighted_anharmonic_linewidth_percent_of_frequency": 5.3, "cubic_forces_at_classical_thermal_displacements_percent_of_harmonic": 24, "four_phonon_percent_of_heat_carrying_phonons_scattering": 16, "tunnelling_percent_of_conductivity": 22}, "structure": {"cell": {"a": 7.978, "b": 11.352, "c": 4.024}, "sites": [["La", "4g", 0.0742, 0.3312, 0], ["Sn", "2b", 0, 0, 0.5], ["S", "2d", 0, 0.5, 0.5], ["S", "4g", 0.1867, 0.0697, 0], ["S", "4h", 0.1431, 0.7987, 0.5]], "relaxed_in": "r²SCAN", "starting_structure": "a calculated one from the Materials Project"}, "ground_state": {"method": "r²SCAN", "program": "dft", "energy_above_hull_meV_per_atom": 0, "magnetic_order": "none"}, "notes_on_the_results": {"notes": ["The conductivity would be 17% higher without four-phonon scattering, and unchanged in the relaxation-time approximation.", "Our own correction for the longest sound waves, which phono3py's mesh samples poorly, gives 9% of the conductivity.", "Tunnelling isn't calculated again for the mean values without four-phonon scattering, with one isotope of each element and in grains, but is held at 0.25 W/(m K).", "By the fitted force constants, the lowest optical mode at Γ is 49 cm⁻¹, moving the atoms mostly along a, with 87% of its kinetic energy on La and 13% on S; and the lowest mode of the waves that double the cell, at q = (0, 1/2, 0), is 29 cm⁻¹, moving the atoms mostly along a, with 64% of its kinetic energy on La, 21% on S and 15% on Sn. Under 40 cm⁻¹ the fit can be off by tens of cm⁻¹, and can hide a weak instability.", "At 600 K its phonons are strongly damped. Heat then also shifts their frequencies, which is left out, and can change the value by a third or more.", "A separate calculation of its harmonic spectrum, by frozen waves, found no imaginary mode at its own wavevectors.", "The remaining notes are on the crystal's structure and ground state.", "In r²SCAN, a gap as narrow as this crystal's is often half the real one, or less."]}, "run_times": {"this_property": ["Drawing of randomly displaced supercells: 2 s on 4 vCPUs (AMD EPYC).", "r²SCAN single point, 90 runs: from 20 s (48 atoms, 18 k-points) to 1.9 min (80 atoms, 30 k-points) on 16 vCPUs (AMD EPYC), summing to 67 min.", "phono3py and FourPhonon, phonon Boltzmann transport with three-phonon scattering and randomly sampled four-phonon processes, after a fit of force constants to given forces (16 atoms, 455 three-phonon q-points): 2.1 min on 16 vCPUs (Intel Xeon).", "Together these used 19 vCPU-hours."]}}